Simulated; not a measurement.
{"formula": "C12H11CdN5O6", "space_group": "P-1", "property": "electric field gradients and quadrupole couplings", "method": {"name": "r²SCAN+rVV10", "program": "dft", "known_error": "In our tests on 74 crystals, 83 quadrupole couplings of various elements lay typically 10% from the measured ones, and within 25% four times in five, though small ones can be far off."}, "notes": ["The gradients are for atoms at rest. Vzz is the tensor's principal value of largest size. A coupling is the size of eQVzz/h, for the isotope's tabulated quadrupole moment Q (Stone, IAEA, INDC(NDS)-0833, 2021). A site's number counts its element's sites in the structure's order.", "Our tests had no ²H, and no ¹⁴N in a molecule. Where water or a CH₃, NH₃ or NH₄ group turns, a measured coupling is an average, and can be far smaller.", "The remaining notes are on the crystal's structure and ground state.", "In a crystal of molecules, the gap in r²SCAN+rVV10 was typically 35 to 45% narrower than by G₀W₀ in our tests."], "caution": "Some of these results are doubtful; see the notes after them.", "values": {"sites": {"Cd": {"Vzz_1e21_V_per_m2": -6.23, "asymmetry": 0.22}, "C1": {"Vzz_1e21_V_per_m2": 3.34, "asymmetry": 0.89}, "C2": {"Vzz_1e21_V_per_m2": 2.9, "asymmetry": 0.1}, "C3": {"Vzz_1e21_V_per_m2": 3.11, "asymmetry": 0.78}, "C4": {"Vzz_1e21_V_per_m2": 3.44, "asymmetry": 0.11}, "C5": {"Vzz_1e21_V_per_m2": 2.37, "asymmetry": 0.82}, "C6": {"Vzz_1e21_V_per_m2": 3.38, "asymmetry": 0.29}, "C7": {"Vzz_1e21_V_per_m2": 3.16, "asymmetry": 0.21}, "C8": {"Vzz_1e21_V_per_m2": 2.92, "asymmetry": 0.83}, "C9": {"Vzz_1e21_V_per_m2": 4.05, "asymmetry": 0.05}, "C10": {"Vzz_1e21_V_per_m2": 2.93, "asymmetry": 0.19}, "C11": {"Vzz_1e21_V_per_m2": 2.44, "asymmetry": 0.11}, "C12": {"Vzz_1e21_V_per_m2": -4.5, "asymmetry": 0.03}, "O1": {"Vzz_1e21_V_per_m2": 21.7, "asymmetry": 0.68, "isotope": "17O", "quadrupole_coupling_size_MHz": 13.4, "highest_NQR_line_MHz": 3.74}, "O2": {"Vzz_1e21_V_per_m2": 22.0, "asymmetry": 0.57, "isotope": "17O", "quadrupole_coupling_size_MHz": 13.6, "highest_NQR_line_MHz": 3.86}, "O3": {"Vzz_1e21_V_per_m2": -21.2, "asymmetry": 0.94, "isotope": "17O", "quadrupole_coupling_size_MHz": 13.1, "highest_NQR_line_MHz": 3.5}, "O4": {"Vzz_1e21_V_per_m2": 21.5, "asymmetry": 0.65, "isotope": "17O", "quadrupole_coupling_size_MHz": 13.3, "highest_NQR_line_MHz": 3.73}, "O5": {"Vzz_1e21_V_per_m2": 21.8, "asymmetry": 0.66, "isotope": "17O", "quadrupole_coupling_size_MHz": 13.5, "highest_NQR_line_MHz": 3.78}, "O6": {"Vzz_1e21_V_per_m2": -21.1, "asymmetry": 0.95, "isotope": "17O", "quadrupole_coupling_size_MHz": 13.1, "highest_NQR_line_MHz": 3.48}, "N1": {"Vzz_1e21_V_per_m2": 0.55, "asymmetry": 0.12, "Vzz_axis": "at 83° to its shortest bond (to O)", "isotope": "14N", "quadrupole_coupling_size_MHz": 0.27, "highest_NQR_line_MHz": 0.21}, "N2": {"Vzz_1e21_V_per_m2": -6.65, "asymmetry": 0.1, "Vzz_axis": "at 57° to its shortest bond (to C)", "isotope": "14N", "quadrupole_coupling_size_MHz": 3.29, "highest_NQR_line_MHz": 2.54}, "N3": {"Vzz_1e21_V_per_m2": -7.08, "asymmetry": 0.2, "Vzz_axis": "at 59° to its shortest bond (to C)", "isotope": "14N", "quadrupole_coupling_size_MHz": 3.5, "highest_NQR_line_MHz": 2.81}, "N4": {"Vzz_1e21_V_per_m2": -5.46, "asymmetry": 0.04, "Vzz_axis": "towards a neighbouring C", "isotope": "14N", "quadrupole_coupling_size_MHz": 2.7, "highest_NQR_line_MHz": 2.05}, "N5": {"Vzz_1e21_V_per_m2": 0.47, "asymmetry": 0.23, "Vzz_axis": "at 85° to its shortest bond (to O)", "isotope": "14N", "quadrupole_coupling_size_MHz": 0.232, "highest_NQR_line_MHz": 0.188}, "H1": {"Vzz_1e21_V_per_m2": 2.77, "asymmetry": 0.08, "isotope": "2H", "quadrupole_coupling_size_MHz": 0.191, "highest_NQR_line_MHz": 0.147}, "H2": {"Vzz_1e21_V_per_m2": 2.77, "asymmetry": 0.08, "isotope": "2H", "quadrupole_coupling_size_MHz": 0.191, "highest_NQR_line_MHz": 0.148}, "H3": {"Vzz_1e21_V_per_m2": 2.85, "asymmetry": 0.07, "isotope": "2H", "quadrupole_coupling_size_MHz": 0.197, "highest_NQR_line_MHz": 0.151}, "H4": {"Vzz_1e21_V_per_m2": 2.79, "asymmetry": 0.05, "isotope": "2H", "quadrupole_coupling_size_MHz": 0.193, "highest_NQR_line_MHz": 0.147}, "H5": {"Vzz_1e21_V_per_m2": 2.78, "asymmetry": 0.07, "isotope": "2H", "quadrupole_coupling_size_MHz": 0.192, "highest_NQR_line_MHz": 0.147}, "H6": {"Vzz_1e21_V_per_m2": 2.79, "asymmetry": 0.08, "isotope": "2H", "quadrupole_coupling_size_MHz": 0.193, "highest_NQR_line_MHz": 0.148}, "H7": {"Vzz_1e21_V_per_m2": 2.7, "asymmetry": 0.04, "isotope": "2H", "quadrupole_coupling_size_MHz": 0.186, "highest_NQR_line_MHz": 0.142}, "H8": {"Vzz_1e21_V_per_m2": 2.77, "asymmetry": 0.08, "isotope": "2H", "quadrupole_coupling_size_MHz": 0.191, "highest_NQR_line_MHz": 0.147}, "H9": {"Vzz_1e21_V_per_m2": 2.77, "asymmetry": 0.04, "isotope": "2H", "quadrupole_coupling_size_MHz": 0.191, "highest_NQR_line_MHz": 0.145}, "H10": {"Vzz_1e21_V_per_m2": 2.63, "asymmetry": 0.05, "isotope": "2H", "quadrupole_coupling_size_MHz": 0.182, "highest_NQR_line_MHz": 0.138}, "H11": {"Vzz_1e21_V_per_m2": 2.73, "asymmetry": 0.04, "isotope": "2H", "quadrupole_coupling_size_MHz": 0.189, "highest_NQR_line_MHz": 0.143}}}, "structure": {"cell": {"a": 7.63, "b": 8.079, "c": 12.829, "alpha": 79.28, "beta": 77.9, "gamma": 68.95}, "sites": [["Cd", "2i", 0.1585, 0.1846, 0.2418], ["C", "2i", 0.0761, 0.4114, 0.7943], ["C", "2i", 0.1734, 0.6502, 0.4309], ["C", "2i", 0.1766, 0.7936, 0.3531], ["C", "2i", 0.1864, 0.2356, 0.7825], ["C", "2i", 0.1861, 0.5091, 0.6204], ["C", "2i", 0.1906, 0.659, 0.5356], ["C", "2i", 0.2164, 0.8113, 0.5568], ["C", "2i", 0.2217, 0.9469, 0.4739], ["C", "2i", 0.2982, 0.1965, 0.6839], ["C", "2i", 0.2975, 0.3349, 0.6016], ["C", "2i", 0.4351, 0.3149, 0.9473], ["C", "2i", 0.4612, 0.8492, 0.0975], ["O", "2i", 0.0222, 0.2803, 0.07], ["O", "2i", 0.0756, 0.9029, 0.8056], ["O", "2i", 0.1811, 0.8322, 0.9583], ["O", "2i", 0.3462, 0.3778, 0.1835], ["O", "2i", 0.3726, 0.2377, 0.3441], ["O", "2i", 0.4721, 0.5774, 0.7226], ["N", "2i", 0.0803, 0.818, 0.8999], ["N", "2i", 0.0752, 0.5464, 0.7153], ["N", "2i", 0.1991, 0.9402, 0.3742], ["N", "2i", 0.3802, 0.9809, 0.1343], ["N", "2i", 0.4187, 0.3474, 0.2682], ["H", "2i", 0.0146, 0.5544, 0.1304], ["H", "2i", 0.1584, 0.7931, 0.2716], ["H", "2i", 0.1545, 0.534, 0.4106], ["H", "2i", 0.1822, 0.132, 0.8489], ["H", "2i", 0.2351, 0.8221, 0.6363], ["H", "2i", 0.2422, 0.0669, 0.4872], ["H", "2i", 0.2907, 0.3168, 0.9807], ["H", "2i", 0.3835, 0.3108, 0.5236], ["H", "2i", 0.386, 0.06, 0.672], ["H", "2i", 0.432, 0.4265, 0.884], ["H", "2i", 0.5054, 0.3235, 0.0108]], "relaxed_in": "r²SCAN+rVV10", "starting_structure": "a measured one from the Crystallography Open Database"}, "ground_state": {"method": "r²SCAN+rVV10", "program": "dft", "energy_above_hull_meV_per_atom": 439, "magnetic_order": "none"}, "notes_on_the_results": {"notes": ["By Löwdin's projections, N2's p orbital along the axis of Vzz holds 1.58 electrons, and the two across it 1.20 each on average; N3's p orbital along the axis of Vzz holds 1.59 electrons, and the two across it 1.19 each on average; N4's p orbital along the axis of Vzz holds 1.50 electrons, and the two across it 1.19 each on average. These counts move charge from anions to cations, so they compare only between sites with like neighbours, and to about 0.03 electron. In our tests such counts followed large changes of a gradient, but not always those of about 10%.", "Where the asymmetry is near 1, Vzz's sign and axis say little."]}, "run_times": {"this_property": ["r²SCAN+rVV10 single point with electric field gradients (70 atoms, 60 k-points): 41 s on 16 vCPUs (Intel Xeon).", "r²SCAN+rVV10 single point (70 atoms, 60 k-points): 72 s on 16 vCPUs (Intel Xeon).", "Together these used 30 vCPU-minutes."]}}